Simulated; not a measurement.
{"formula": "InAlSe2", "space_group": "I4/mcm", "property": "relaxed structure and formation energy", "method": {"name": "r²SCAN+rVV10", "program": "our DFT code", "known_error": "On compounds with a large volume per atom in our tests, it missed measured formation enthalpies by 0.06 eV per atom and volumes by 1.7% on average. Its competing phases and elements may have used one too. Put on one zero, their energies agreed within 0.13 meV per atom in nine of ten, but about one magnetic run in fifty ended in another state."}, "notes": ["A learned potential took the relaxation's first steps, and DFT finished it. No distortion of lower symmetry was looked for, except any that an order of spins or orbitals brings, so the crystal may be unstable against one.", "The hull is built from a list of measured and predicted phases of these elements, in the same method. Most of those were relaxed by a learned potential and then loosely by DFT, which in a few left the potential's cell as it was.", "The states at the Fermi level are averaged over about 0.1 eV.", "The formation energy is relative to fcc In, fcc Al and trigonal Se."], "values": {"formation_energy_eV_per_atom": -0.834, "energy_above_hull_meV_per_atom": 0, "cohesive_energy_eV_per_atom": 3.78, "band_gap_eV": 0.0, "states_at_fermi_level_per_eV_per_atom": 0.05, "unenhanced_sommerfeld_coefficient_mJ_per_K2_per_mol_of_atoms": 0.13, "density_g_per_cm3": 4.96, "volume_Å3_per_atom": 25.08, "magnetic_order": "none", "dimensions_of_bonding": 3, "is_polar": false, "nearest_neighbours_Å": {"Al–Se": 2.39, "In–In": 3.0}, "neighbours": {"In": "2 In at 3.00 Å and 4 Se at 3.07 Å", "Al": "4 Se at 2.39 Å [AlSe₄ tetrahedron, angles 102 to 113°]", "Se": "2 Al at 2.39 Å (78° apart) and 2 In at 3.07 Å"}, "shortest_distances_of_other_pairs_Å": {"Al–Al": 3.0}, "lowest_mixture_of_other_formulas": [{"formula": "Al2Se3", "space_group": "Pnma", "share_of_atoms": 0.625, "formation_energy_eV_per_atom": -0.996, "structure_is_by_analogy": true}, {"formula": "InSe", "space_group": "R3m", "share_of_atoms": 0.25, "formation_energy_eV_per_atom": -0.654, "structure_is_from": "the Materials Project"}, {"formula": "In", "share_of_atoms": 0.125}], "energy_above_that_mixture_meV_per_atom": -48}, "structure": {"cell": {"a": 8.172, "c": 6.008}, "sites": [["In", "4c", 0, 0, 0], ["Al", "4b", 0, 0.5, 0.25], ["Se", "8h", 0.1608, 0.6608, 0]], "relaxed_in": "r²SCAN+rVV10", "before_relaxation": {"source": "a calculated one from the Open Quantum Materials Database", "space_group": "I4/mcm", "cell": {"a": 8.329, "c": 6.122}, "sites": [["In", "4c", 0, 0, 0], ["Al", "4b", 0, 0.5, 0.25], ["Se", "8h", 0.1585, 0.6585, 0]]}}, "repeats": [{"of": "relaxation and ground state", "report": ["VASP relaxed InAlSe₂ again in r²SCAN+rVV10, from our DFT code's structure but with its own starting spins, with VASP's own PAW files and energies of the elements. Our DFT code's values are in brackets.", "It has space group I4/mcm, with a = 8.184 Å (8.172 Å), c = 6.012 Å (6.008 Å), and no atom shifted by more than 0.005 Å within the cell.", "Formation energy: −0.836 eV per atom (−0.834).", "Volume: 25.16 Å³ per atom (25.08).", "Gap: 0.00 eV (0.00)."], "run_times": {"this_calculation": ["The learned potential PET-OMat, finite-difference Hessian to precondition DFT's relaxation, 4 runs (8 atoms): 9 to 11 s each on 4 vCPUs (AMD EPYC), summing to 41 s."]}}], "notes_on_the_results": {"notes": ["Through its 4 Se, In shares corners with 4 In (In–Se–In 141°) and 8 Al. Through its 4 Se, Al shares edges with 2 Al, and corners with 8 In.", "The Al₂Se₃ in the mixture lies 5 meV per atom below a measured form, which is in space group Cc (COD 2310488).", "An estimate puts this formula's other structure higher. It rests on a stored DFT result in our DFT code's r²SCAN, shifted by a fit to the scale of our DFT code's r²SCAN+rVV10. Only the shift depends on a structure that a learned potential relaxed.", "The relaxed crystal is itself among the listed phases, one from OQMD.", "No moments survive from a start with parallel spins.", "It has no gap, as the valence and conduction bands overlap, by at least 0.62 eV."]}, "run_times": {"relaxation_and_ground_state": ["The learned potential PET-MAD, first guess at the structure, which DFT may not use (8 atoms): 12 s on 4 vCPUs (AMD EPYC).", "Our DFT code, r²SCAN+rVV10 single point, 3 runs (8 atoms): from 6 s (192 k-points, light settings) to 12 s (192 k-points, spin-polarised, light settings) on 4 vCPUs (Intel Xeon 6975P-C), summing to 25 s.", "Our DFT code, r²SCAN+rVV10 single point (8 atoms, 8×8×8 k-mesh): 8 s on 16 vCPUs (Intel Xeon).", "Our DFT code, r²SCAN+rVV10 relaxation (8 atoms, 192 k-points, 7 steps): 21 s on 4 vCPUs (Intel Xeon).", "Our DFT code, r²SCAN+rVV10 single point with band energies (8 atoms, 256 k-points, bands at 146 k-points): 24 s on 4 vCPUs (Intel Xeon).", "Our DFT code, r²SCAN+rVV10 single point with band energies, 2 runs (8 atoms, 256 k-points): 10 s (bands at 354 k-points) and 13 s (bands at 13 k-points) on 16 vCPUs.", "Our DFT code, r²SCAN+rVV10 single point with band energies (8 atoms, 256 k-points, bands at 10 k-points): 3 s on one H100 GPU.", "Together these used 14 vCPU-minutes and 3 s of an H100."]}}